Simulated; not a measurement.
{"formula": "La3Zn2Si4", "space_group": "C2/m", "property": "relaxed structure and formation energy", "method": {"name": "r²SCAN", "program": "dft", "known_error": "On alloys and other crystals with few anions or none in our tests, it missed measured formation enthalpies by 0.05 eV per atom and volumes by 1.5% on average. Its competing phases and elements may have used one too. Put on one zero, their energies agreed within 0.13 meV per atom in nine of ten, but about one magnetic run in fifty ended in another state."}, "notes": ["A learned potential took the relaxation's first steps, and DFT finished it. No distortion of lower symmetry was looked for, except any that an order of spins or orbitals brings, so the crystal may be unstable against one.", "The hull is built from a list of measured and predicted phases of these elements, in the same method. Most of those were relaxed by a learned potential and then loosely by DFT, which in a few left the potential's cell as it was.", "The states at the Fermi level are averaged over about 0.1 eV.", "A label such as La1 counts that element's sites, in the structure's order.", "The formation energy is relative to double hcp La, hcp Zn and diamond Si.", "Our list of phases has no other structure of this formula, so none was compared."], "values": {"formation_energy_eV_per_atom": -0.773, "energy_above_hull_meV_per_atom": 0, "cohesive_energy_eV_per_atom": 4.49, "band_gap_eV": 0.0, "states_at_fermi_level_per_eV_per_atom": 0.34, "unenhanced_sommerfeld_coefficient_mJ_per_K2_per_mol_of_atoms": 0.8, "density_g_per_cm3": 5.53, "volume_Å3_per_atom": 22.02, "magnetic_order": "none", "dimensions_of_bonding": 3, "is_polar": false, "nearest_neighbours_Å": {"Si–Si": 2.38, "Zn–Si": 2.39, "La–Si": 3.21}, "neighbours": {"La1": "8 Si (4 at 3.25, 2 at 3.28 and 2 at 3.29 Å) and 4 Zn at 3.27 Å", "La2": "8 Si at 3.21 to 3.29 Å and 4 Zn (1 at 3.22, 1 at 3.27 and 2 at 3.29 Å)", "Zn": "3 Si at 2.39 Å and 6 La (1 at 3.22, 3 at 3.27 and 2 at 3.29 Å)", "Si1": "1 Si at 2.38 Å, 2 Zn at 2.39 Å and 6 La (3 at 3.26, 1 at 3.28 and 2 at 3.29 Å)", "Si2": "1 Zn at 2.39 Å, 2 Si at 2.40 Å and 6 La at 3.21 to 3.29 Å"}, "lowest_mixture_of_other_formulas": [{"formula": "La2ZnSi3", "space_group": "Fmmm", "share_of_atoms": 0.667, "formation_energy_eV_per_atom": -0.763, "structure_is_from": "Alexandria"}, {"formula": "LaZnSi", "space_group": "P6_3/mmc", "share_of_atoms": 0.333, "formation_energy_eV_per_atom": -0.723, "structure_is_by_analogy": true}], "energy_above_that_mixture_meV_per_atom": -24}, "structure": {"cell": {"a": 11.417, "b": 4.159, "c": 8.411, "beta": 96.94}, "sites": [["La", "2a", 0, 0, 0], ["La", "4i", 0.3347, 0, 0.3297], ["Zn", "4i", 0.3899, 0, 0.7209], ["Si", "4i", 0.0583, 0, 0.3917], ["Si", "4i", 0.2805, 0, 0.9461]], "relaxed_in": "r²SCAN", "before_relaxation": {"source": "a calculated one from the Alexandria database", "space_group": "C2/m", "cell": {"a": 11.355, "b": 4.181, "c": 8.419, "beta": 97.87}, "sites": [["La", "2a", 0, 0, 0], ["La", "4i", 0.3353, 0, 0.3293], ["Zn", "4i", 0.3897, 0, 0.7214], ["Si", "4i", 0.0587, 0, 0.3927], ["Si", "4i", 0.2797, 0, 0.9466]]}}, "notes_on_the_results": {"notes": ["The relaxed crystal is itself among the listed phases, one from Alexandria.", "No lower state came from starting with parallel spins."]}, "run_times": {"relaxation_and_ground_state": ["The learned potential PET-MAD, first guess at the structure, which DFT may not use (9 atoms): 15 s on 4 vCPUs (AMD EPYC).", "r²SCAN single point, 4 runs (9 atoms): from 13 s (162 k-points, light settings) to 25 s (162 k-points, spin-polarised, light settings) on 4 vCPUs (AMD EPYC), summing to 77 s.", "r²SCAN single point (9 atoms, 480 k-points): 11 s on 16 vCPUs (AMD EPYC).", "r²SCAN relaxation (9 atoms, 200 k-points, 5 steps): 14 s on 16 vCPUs (AMD EPYC).", "r²SCAN single point with band energies (9 atoms, 240 k-points, bands at 347 k-points): 14 s on 16 vCPUs (AMD EPYC).", "Together these used 17 vCPU-minutes."]}}